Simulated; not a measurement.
{"formula": "ZrO2", "space_group": "P2_1/c", "property": "relaxed structure and formation energy", "method": {"name": "r²SCAN", "program": "dft", "known_error": "On oxides and halides in our tests, it missed measured formation enthalpies by 0.07 eV per atom and volumes by 1% on average. Its competing phases and elements may have used one too. Put on one zero, their energies agreed within 0.13 meV per atom in nine of ten, but about one magnetic run in fifty ended in another state."}, "notes": ["A learned potential took the relaxation's first steps, and DFT finished it. No distortion of lower symmetry was looked for, except any that an order of spins or orbitals brings, so the crystal may be unstable against one.", "The hull is built from a list of measured and predicted phases of these elements, in the same method. Most of those were relaxed by a learned potential and then loosely by DFT, which in a few left the potential's cell as it was.", "In our tests the cohesive energies of 22 transition metals missed by 0.4 eV per atom on average, and a compound carries its elements' errors in proportion.", "A label such as O1 counts that element's sites, in the structure's order.", "The formation energy is relative to ω-Zr (lower in r²SCAN than its usual form) and O₂ molecules.", "The gap in r²SCAN is typically 20 to 30% too narrow, by our tests."], "caution": "Some of these results are doubtful; see the notes after them.", "structure": {"cell": {"a": 5.154, "b": 5.226, "c": 5.331, "beta": 99.41}, "sites": [["Zr", "4e", 0.2239, 0.0421, 0.2903], ["O", "4e", 0.0503, 0.7573, 0.0222], ["O", "4e", 0.4311, 0.1671, 0.6554]], "relaxed_in": "r²SCAN", "before_relaxation": {"source": "a calculated one from the Open Quantum Materials Database", "space_group": "P2_1/c", "cell": {"a": 5.191, "b": 5.063, "c": 5.623, "beta": 90.88}, "sites": [["Zr", "4e", 0.2478, 0.0039, 0.2967], ["O", "4e", 0.0593, 0.7333, 0.0846], ["O", "4e", 0.4407, 0.2289, 0.5915]]}}, "values": {"formation_energy_eV_per_atom": -3.742, "energy_above_hull_meV_per_atom": 0, "cohesive_energy_eV_per_atom": 7.53, "band_gap_eV": 4.16, "gap_is_direct": false, "least_direct_gap_eV": 4.2, "density_g_per_cm3": 5.78, "volume_Å3_per_atom": 11.81, "magnetic_order": "none", "dimensions_of_bonding": 3, "is_polar": false, "nearest_neighbours_Å": {"Zr–O": 2.05}, "neighbours": {"Zr": "7 O at 2.05 to 2.27 Å", "O1": "4 Zr at 2.15 to 2.27 Å", "O2": "3 Zr (1 at 2.05, 1 at 2.07 and 1 at 2.16 Å)"}, "shortest_distances_of_other_pairs_Å": {"Zr–Zr": 3.35}, "lowest_mixture_of_other_formulas": [{"formula": "Zr7O13", "space_group": "P-1", "share_of_atoms": 0.952, "formation_energy_eV_per_atom": -3.545, "structure_is_by_analogy": true}, {"formula": "O2", "space_group": "C2/m", "share_of_atoms": 0.048, "formation_energy_eV_per_atom": -0.028, "structure_is_from": "the Materials Project"}], "energy_above_that_mixture_meV_per_atom": -364}, "measured": ["Measured at 298 K: a = 5.148 Å, b = 5.210 Å, c = 5.316 Å and β = 99.21° (Suzuki-Muresan et al., Journal of Applied Crystallography, 2010; COD 2300296). The relaxed volume is 0.7% larger. In the measured cell, the relaxed fractional coordinates put every atom within 0.03 Å of its measured place.", "The measured enthalpy of formation is −3.802 eV per atom, at 298.15 K, taken here to be of the form with space group P2_1/c (quoted by Jacob and Waseda, Metallurgical and Materials Transactions B, 1995).", "The measured band gap is 5.5 eV, at an unstated temperature, taken here to be of the form with space group P2_1/c (quoted by Choudhary et al., arXiv:1804.01032, 2018).", "The measured bulk modulus is 187 GPa (quoted by Delarmelina et al., Physical Chemistry Chemical Physics, 2020).", "The measured isotropic Young's modulus is 244 GPa, extrapolated to zero porosity, at 0 °C, from a fit to published data, on polycrystals (assessed by Munro, Journal of Research of the National Institute of Standards and Technology, 2004).", "The measured heat capacity is 18.73 J/(K·mol of atoms), at 298.15 K (quoted by the CRC Handbook of Chemistry and Physics, 2000).", "The measured standard entropy is 16.8 J/(K·mol of atoms), at 298.15 K (quoted by the CRC Handbook of Chemistry and Physics, 2000).", "The measured linear thermal expansion is 7.07 × 10⁻⁶/K, at room temperature (quoted by Schick et al., arXiv:1701.03966, 2017).", "A measured enthalpy of formation is usually for about 298 K, and from the elements in their standard states. It includes zero-point motion and the heat that the compound and its elements take up from 0 K, which a calculated formation energy leaves out.", "A measured gap includes the effects of vibrations and of spin–orbit coupling, which usually narrow it, and an optical one is lower again by the exciton's binding. Where the gap is indirect, a value that isn't said to be direct or indirect may be the lowest direct gap.", "Measured: band gap 5.5 eV.", "Measured: cohesive energy 7.63 eV per atom (monoclinic, atomization enthalpy at 298 K, thermochemical cycle).", "Measured: cohesive energy 7.59 eV per atom (atomization enthalpy at 298 K, from measured heats, thermochemical cycle).", "Measured: density 5.68 g/cm³ (α, monoclinic, 293 K).", "Measured: density 5.89 g/cm³ (baddeleyite, specific gravity).", "Measured: density 5.7 g/cm³ (baddeleyite, specific gravity).", "Measured: formation enthalpy -1100.6 kJ/mol (monoclinic, 298 K).", "Measured: formation enthalpy -258.5 kcal/mol (monoclinic, 298 K).", "Measured: formation enthalpy -1097.5 kJ/mol (baddeleyite, 298.15 K).", "Measured: smallest direct gap 5.3 eV (monoclinic, electron energy loss spectroscopy).", "Measured: volume 11.73 Å³/atom (298 K, diffraction)."], "notes_on_the_results": {"notes": ["The crystal's relaxation moved far from the starting structure.", "Through its 7 O, Zr shares edges with 7 Zr, and corners with 4 Zr.", "Another structure of this formula, one from the Materials Project in space group Pbca, lies 9 meV per atom above the crystal.", "The relaxed crystal is itself among the listed phases, one from the Materials Project, and the Materials Project or the COD lists a sample in its space group.", "No moments survive from a start with parallel spins.", "The band gap is indirect, from Γ to the zone-boundary point k = (0.5, 0, 0). The least direct gap lies at a point near k = (0.45, 0, 0.14). Here k is in the reciprocal axes of the conventional cell."]}, "run_times": {"relaxation_and_ground_state": ["The learned potential PET-MAD, first guess at the structure, which DFT may not use (12 atoms): 16 s on 4 vCPUs (AMD EPYC).", "r²SCAN single point, 2 runs (12 atoms): 10 s (72 k-points, spin-polarised) and 13 s (280 k-points) on 4 vCPUs (AMD EPYC).", "r²SCAN relaxation, 2 runs (12 atoms, 72 k-points): 7 s (2 steps) and 17 s (11 steps) on 4 vCPUs (AMD EPYC).", "r²SCAN single point with band energies (12 atoms, 72 k-points, bands at 148 k-points): 6 s on 16 vCPUs (AMD EPYC).", "r²SCAN single point with band energies, 2 runs (12 atoms, 72 k-points): 6 s (bands at 31 k-points) and 6 s (bands at 10 k-points) on 4 vCPUs (AMD EPYC).", "Together these used 6.6 vCPU-minutes."]}}